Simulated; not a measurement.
{"formula": "ScZr2Zn6", "space_group": "P6/mmm", "property": "orbital make-up of the electronic states", "method": {"name": "r²SCAN, with Löwdin's projections of the states", "program": "our DFT code", "known_error": "In our tests on 61 crystals, our DFT code and VASP agreed within 0.05 eV on a centre and 1 point on a share nine times in ten, but another choice of orbitals often changes a share by 10 to 60% of itself, and typically moves a centre by 0.1 eV, or by 0.3 for an early metal's d and 0.7 for a metal's p."}, "notes": ["Our DFT code projects the states on free atoms' orbitals, made orthogonal by Löwdin's method, and our own script averages over energy, so counts and shares are approximate.", "A shell's centre is the mean energy of the middle 80% of its filled states, over all its element's atoms, and its marks are the means around their 10% and 90% points. Its count includes its share of the bonds, so a formally empty shell has one too.", "In our tests against measurement (in arXiv:1505.05245 and arXiv:2007.11150), r²SCAN put the d states of Zn and Cd 1.6 to 3.2 eV too high.", "Energies are from the Fermi level, and states are counted down to −17 eV. A shell may have gaps between its marks, so its centre is a mean and needn't be a level. Weight in a distant band can pull a mark far out, and the centre too.", "Densities of states are of both spins, and are converged to about 5%, except beside narrow peaks and in dips. Those at the Fermi level are averaged over about 0.1 eV, so beside a steep edge they take in its tail.", "The rest of the states lies in shells that aren't named, such as most elements' outer s, or in no orbital, as between the atoms. Most metals' empty p shells aren't projected on, so their neighbours' counts and shares take in part of that weight.", "The d shell of Sc is wide enough to take in part of the neighbours' states, so its weight in the filled states and at the Fermi level can be too high."], "values": {"filled_shells": {"Sc 3d": {"electrons_per_atom": 2.2, "centre_eV": -1.62, "lower_mark_eV": -5.4, "upper_mark_eV": -0.2}, "Zr 4d": {"electrons_per_atom": 3.6, "centre_eV": -1.66, "lower_mark_eV": -5.4, "upper_mark_eV": -0.2}, "Zn 3d": {"electrons_per_atom": 9.9, "centre_eV": -7.23, "lower_mark_eV": -7.7, "upper_mark_eV": -6.7}}, "states_at_the_fermi_level_per_eV_per_atom": 0.56, "mean_states_per_eV_per_atom_in_ranges_from_the_fermi_level": {"−1.5 to 0 eV": 0.68, "−0.3 to 0 eV": 0.72, "0 to 0.3 eV": 0.6, "0 to 1.5 eV": 0.42}, "shares_at_the_fermi_level_percent": {"Zr 4d": 50, "Sc 3d": 22, "Zn 3d": 2, "the rest": 26}, "states_at_the_fermi_level_per_eV_per_atom_of_its_element": {"Sc 3d": 1.11, "Zr 4d": 1.24, "Zn 3d": 0.017}}, "structure": {"cell": {"a": 7.429, "c": 3.209}, "sites": [["Sc", "1a", 0, 0, 0], ["Zr", "2c", "1/3", "2/3", 0], ["Zn", "6k", 0.3337, 0, 0.5]], "relaxed_in": "r²SCAN", "starting_structure": "a calculated one from the Alexandria database"}, "ground_state": {"method": "r²SCAN", "program": "our DFT code", "energy_above_hull_meV_per_atom": 17, "magnetic_order": "none"}, "notes_on_the_results": {"notes": ["Within 1.5 eV of the Fermi level the density of states, per eV and atom and averaged over about 0.1 eV, is highest (0.86) at −0.30 eV. It stays above half of that from −1.63 to +0.58 eV, which reaches beyond those 1.5 eV. Within 1.5 eV of the Fermi level it is lowest (0.29) at +1.20 eV."]}, "run_times": {"this_property": ["Our DFT code, r²SCAN single point with density of states (9 atoms, 396 k-points, 2,000-point k-mesh for the density of states): 46 s on 4 vCPUs (Intel Xeon)."]}}